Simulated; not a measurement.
{"formula": "V5P2N", "space_group": "Pbam", "property": "optical response and colour of a metal", "method": {"name": "r²SCAN", "program": "dft", "known_error": "In our tests on 21 metals, its reflectance near 633 nm missed the measured one by 4 percentage points in the median, but by 19 to 28 in copper, TiN and AuAl₂, and in an earlier test by 38 in VN."}, "notes": ["The spectrum is that of independent particles, without local fields or spin–orbit coupling. The free electrons' damping isn't calculated, but taken as 0.1 eV. The transitions between bands are smeared by 0.1 eV, and their lifetimes, which would smooth peaks and dips, are left out.", "A reflectance is a flat surface's at normal incidence, and the colour is that of its mirror reflection in daylight. They and ε are means over polarisations. The film is free-standing and has that mean ε, and the sunlight is AM1.5G. The sphere is far smaller than the wavelength, and a value for a range is a mean over photon energy.", "The lowest plasmon is taken as the first energy at which ε₁ rises through zero with an ε₂ under 2, or under 5 if that zero is sharp. The strongest peak of energy loss can lie far higher. Over 8 eV ε₁ often grazes zero, so the plasmon can be many eV wide, and another zero could have counted. Its energy hasn't been tested against measurement."], "values": {"unscreened_plasma_energy_of_free_electrons_eV": 1.91, "least_unscreened_plasma_energy_over_polarisations_eV": 1.55, "polarisation_of_plasmon_and_onset": "along c", "lowest_plasmon_eV": 21.29, "interband_onset_eV": null, "reflectance_percent": {"450 nm": 57, "550 nm": 59, "633 nm": 60, "650 nm": 60}, "permittivity_at_633_nm": {"ε1": -1.9, "ε2": 28}, "interband_ε2": {"0.5 eV": 97, "0.75 eV": 70, "1 eV": 59, "1.25 eV": 45, "1.5 eV": 37, "2 eV": 27, "3 eV": 16, "5 eV": 10}, "plasmonic_quality_−ε1/ε2_at_633_nm": 0.07, "colour_CIELAB": {"L*": 81, "a*": -1, "b*": 2, "C*": 2}, "sunlight_absorbed_by_an_opaque_piece_percent": 37, "daylight_through_a_10_nm_film_percent": 17, "width_of_hyperbolic_range_eV": 0.0, "absorption_of_a_small_sphere_in_water_um2_per_um3": {"400 to 700 nm": 12, "700 to 1350 nm": 3.5}, "mean_interband_ε2_from_800_to_2500_nm": 60}, "structure": {"cell": {"a": 6.447, "b": 9.157, "c": 3.097}, "sites": [["V", "2a", 0, 0, 0], ["V", "4g", 0.1312, 0.3063, 0], ["V", "4h", 0.1886, 0.5655, 0.5], ["P", "4h", 0.0848, 0.822, 0.5], ["N", "2c", 0, 0.5, 0]], "relaxed_in": "r²SCAN", "starting_structure": "a calculated one from the Alexandria database"}, "ground_state": {"method": "r²SCAN", "program": "dft", "energy_above_hull_meV_per_atom": 24, "magnetic_order": "none"}, "notes_on_the_results": {"notes": ["The free electrons' plasma energy is 1.91 eV (1.5 along a, 2.0 along b and 2.2 along c). The plasmon is given for light polarised along c, where the crystal conducts best. That polarisation's ε₁ first rises through zero at 0.12 eV, but with an ε₂ of 342 that is too damped to count as a plasmon. The lowest zero that is sharp, or has little loss, is the plasmon at 21.29 eV.", "For light polarised along c, the ε₂ of the transitions between bands is already over 1 at 0.3 eV, the lowest energy that is looked at, so no onset is given. A clear window, in which it stays under 1 just above the plasmon, is looked for only where the plasmon lies under 5 eV.", "At 633 nm, by axis, ε is 1.9 + 30i along a, −5.1 + 31i along b and −2.4 + 22i along c. Depending on the polarisation, it reflects 59% along a, 64% along b and 57% along c, a contrast of 7 points.", "The absorption of a small sphere of it in water has no strong, clear peak between 0.5 and 5 eV, but rises to 43 μm² per μm³ by 5 eV. The sphere's plasmon needs ε₁ near −3.5 and a small ε₂.", "From 0.92 eV to 2.22 eV, ε₁ is negative for one polarisation and positive for another, and that is the widest of several such stretches. But to count as hyperbolic it has to be larger in size than ε₂ in both, and no such range is 0.05 eV wide. Within that stretch it comes nearest at 1.24 eV, where ε is −5.4 + 47i along a, 17 + 46i along b and −11 + 45i along c."]}, "run_times": {"this_property": ["r²SCAN single point with independent-particle optics (16 atoms, 330 k-points, 165-point k-mesh for the optics, 192 bands, k·p interpolation between the k-points): 2.5 min on 4 vCPUs (AMD EPYC)."]}}